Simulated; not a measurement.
{"formula": "ZnV2O6", "space_group": "C2/m", "property": "point defect", "of": {"defect": "Ho on Zn's site"}, "method": {"name": "r²SCAN supercell at one k-point, searched from several starting structures in PBEsol, corrected for its size, and set against HSE06's band edges, with the 4f electrons of Ho held in the core, as many as Ho³⁺ has", "program": "VASP 6.6.1, with our DFT code for the band edges and the permittivity, and pydefect 0.10.1 for the correction", "known_error": "This sort of defect wasn't checked systematically, but donors' levels deeper than 0.1 eV were 0.4 eV from measured ones on average, and anion vacancies' 0.6 eV; any level at which the 4f shell of Ho gains or loses an electron is missing, and so is any charge that needs one; formation energies were 0.5 eV off for Schottky and Frenkel pairs, nearly all in halides, and a like calculation of neutral oxygen vacancies was 0.8 eV off."}, "notes": ["Charges from +1 to −1 were calculated, in a supercell of 72 atoms whose images lie 9.6 Å apart. There, at one mean-value k-point, away from Γ, VASP relaxed ten defect structures with PBEsol, and then, with r²SCAN, the best at each charge that the defect held. A relaxation stops, often at its first step in the second functional, once it is predicted to gain under 4 meV more in the first or 8 meV in the second, and that gain is counted. One that runs out of steps may have up to 50 meV left. The size correction (after Kumagai and Oba) uses a static permittivity of 10 to 27 by axis.", "Each charge's spin was chosen in PBEsol, at a k-point that splits degenerate levels, so a higher one may be the true one. Only the nearest neighbours are listed, so longer bonds may be left out. In such a compound of V, HSE06's gap may be too wide as well as too narrow, and the levels' depths err with it. The edges' error also passes into the formation energies of charged states, and of those with a shallow or localised carrier.", "The remaining notes are on the crystal's structure and ground state.", "A measured crystal that otherwise matches it is reported with a distortion to a lower symmetry, which the calculated one lacks.", "In our tests on thirteen oxides of pentavalent V, the gap in r²SCAN was from 13% narrower than the measured one to 30% wider, and more often wider."], "caution": "Some of these results are doubtful; see the notes after them.", "values": {"host_band_gap_eV": 3.82, "stable_charges": [1, 0], "further_charges_may_be_stable": true, "transition_levels": [{"charges": "+1/0", "above_valence_band_eV": 2.82, "below_conduction_band_eV": 0.99}], "formation_energy_with_fermi_level_at_valence_band_top_eV": {"+1": -1.73, "0": 1.09}, "formation_energy_with_fermi_level_in_mid_gap_eV": 0.18, "growth_for_these_energies": {"favours_the_defect": "most", "chemical_potentials_from_elements_at_0_K_eV": {"Ho": -9.2, "Zn": -2.31}, "in_equilibrium_with": ["solid Zn₂V₂O₇ from the Materials Project", "solid V₆O₁₃ from the Materials Project", "solid HoVO₄ from the Materials Project"]}, "unpaired_electrons_outside_4f_shells": {"+1": 0, "0": 1}, "capture_of_a_carrier": {"charge_before": 0, "captures": "hole", "zero_phonon_line_eV": 2.82, "relaxation_energy_eV": 0.65, "mean_phonon_energy_meV": 84, "huang_rhys_factor": null, "classical_barrier_to_nonradiative_capture_eV": 1.8, "emission_peak_if_radiative_eV": 2.17, "emission_width_at_300_K_eV": 0.57}}, "structure": {"cell": {"a": 9.265, "b": 3.477, "c": 6.633, "beta": 110.34}, "sites": [["Zn", "2a", 0, 0, 0], ["V", "4i", 0.1958, 0, 0.6607], ["O", "4i", 0.0379, 0, 0.7276], ["O", "4i", 0.3059, 0, 0.4325], ["O", "4i", 0.3458, 0, 0.8888]], "relaxed_in": "r²SCAN", "starting_structure": "a measured one from the Crystallography Open Database"}, "ground_state": {"method": "r²SCAN", "program": "our DFT code", "energy_above_hull_meV_per_atom": 4, "magnetic_order": "none"}, "notes_on_the_results": {"notes": ["Aligned by the mean electrostatic potential, HSE06's valence-band top lies 0.71 eV below r²SCAN's, and its conduction-band bottom 0.53 eV above r²SCAN's, whose gap is 2.58 eV with the supercell's settings. Unless it is said below, a deep level stays put while those edges move, so its depth changes by that edge's shift.", "At a charge of −1 the electron has a wide orbital made of the band's own states, so that electron's energy is counted from the conduction-band bottom, and moves with it from r²SCAN to HSE06.", "At a charge of +1, it has 6 O at 2.18 to 2.30 Å, where Zn had 6 O at 1.96 to 2.21 Å. At a charge of 0, with one unpaired electron and 67% of the atoms' spin on one V, it has 7 O at 2.17 to 2.49 Å, where Zn had 6 O at 1.96 to 2.21 Å, and lies 0.4 Å off the site. At a charge of −1, with two unpaired electrons and 66% of the atoms' spin on four V, it has 7 O at 2.18 to 2.46 Å, where Zn had 6 O at 1.96 to 2.21 Å, and lies 0.4 Å off the site.", "These energies put the crystal 4 meV per atom above its competing phases of other formulas, which is within the functional's error, so it is taken as level with them, which narrows the chemical potentials' range or fixes them.", "At a charge of 0 the defect can capture a hole from the valence-band top, which frees 2.82 eV. The atoms then move, by 6.7 amu^½ Å in mass-weighted distance, and give 0.65 eV to phonons, so the emission peaks at 2.17 eV. Of that relaxation, 0.19 eV is the correction for the cell's size, mostly for the ions' polarisation beyond it. The motion and its forces are only those within the cell. By the forces that set off that motion, the phonons' mean energy is 84 meV, and so the Huang–Rhys factor is 7.7. That makes the band 0.55 eV wide at half its height in the cold, and 0.57 eV at 300 K. The two states' parabolas cross 1.8 eV up, which is the classical barrier to capture without light. Any error in HSE06's gap passes into these energies. Stiff modes rule the phonons' mean energy, and far softer ones the atoms' motion, so that Huang–Rhys factor can't be trusted. This isn't the light of a transition within Ho's own d or f shells, which wasn't calculated. In our tests in GaN, this method's emission peaks were 0.15 to 0.9 eV too low.", "The 4f electrons of Ho are held in the core, so any band edge, level or trapping that they would bring is left out. At a charge of −1 the extra electrons spread widely from each of the search's usual starting structures that settled in PBEsol, whose conduction band lies too low. So four distorted starting structures were relaxed again at a k-point where that band lies 0.10 eV higher. None gave a settled structure with those electrons localised in the gap. A DX centre isn't ruled out.", "At a charge of −1, but for the move of the conduction-band bottom to HSE06's, electrons are bound hardly more deeply than in the perfect crystal, if at all, and may lie on the host. So that charge isn't counted. Whether a charge more negative than 0 is stable isn't known, since that turns on an energy that this method can't give.", "These numbers aren't settled, and are only for information. With the Fermi level at the valence-band top, the formation energy came out at 4.70 eV at a charge of −1. Counted from the valence-band top, the runs put the level (0/−1) at 3.61 eV.", "O₂ is taken as no richer than at 1000 K and 1 bar, and all else is at 0 K. With the Fermi level less than 1.73 eV above the valence-band top its energy is below zero, so it would form until it had pushed the Fermi level back.", "The remaining notes are on the crystal's structure and ground state.", "The crystal's relaxation began in space group C2 with 9 atoms in the primitive cell, and ended within 0.03 Å of the higher symmetry of space group C2/m."]}, "run_times": {"this_property": ["Our DFT code, r²SCAN single point (9 atoms, 108 k-points): 6 s on 4 vCPUs (AMD EPYC).", "Our DFT code, HSE06 single point with band energies (9 atoms, 108 k-points, bands at 5 k-points): 45 s on 16 vCPUs (AMD EPYC).", "Our DFT code, r²SCAN single point with band energies (9 atoms, 240 k-points, bands at 4 k-points): 20 s on 4 vCPUs (Intel Xeon).", "Our DFT code, r²SCAN DFPT Γ-point phonons, permittivity and Born charges with their ground state (9 atoms, 144 k-points, further k-points of its own for the field's response): 17 s on 16 vCPUs (AMD EPYC).", "pydefect, finite-size charge corrections, 11 runs: 2 to 3 s each on 4 vCPUs, summing to 26 s.", "Its runs, timed or not, include those on the perfect crystal, and any on an element, but not those behind its hull of competing phases."]}}